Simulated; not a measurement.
{"formula": "CoTiF6", "space_group": "R-3", "property": "altermagnetism and spin splitting", "method": {"name": "r²SCAN+U (U = 2.3 eV on Co and 1.4 eV on Ti)", "program": "dft", "known_error": "Its classing of a given order agreed with a second analysis for all 137 antiferromagnets in our tests, so it is as sure as the calculated order and structure."}, "notes": ["The remaining notes are on the crystal's structure and ground state.", "In our tests on five chlorides and bromides, the gap in r²SCAN with a U was up to 1.5 eV too narrow. We have tested no fluoride, whose gap may be several eV too narrow.", "r²SCAN+U can choose the wrong magnetic order, or give one to a crystal that really has none."], "values": {"is_altermagnet": false, "largest_spin_moment_within_a_sphere_μB": 2.66}, "structure": {"cell": {"a": 5.193, "c": 13.442}, "sites": [["Co", "3a", 0, 0, 0], ["Ti", "3b", 0, 0, 0.5], ["F", "18f", -0.0517, 0.2656, 0.4195]], "relaxed_in": "r²SCAN+U (U = 2.3 eV on Co and 1.4 eV on Ti)", "starting_structure": "a calculated one from the Open Quantum Materials Database"}, "ground_state": {"method": "r²SCAN+U", "program": "dft", "energy_above_hull_meV_per_atom": 0, "magnetic_order": "antiferromagnetic"}, "notes_on_the_results": {"notes": ["In the calculated order, spins are opposed in 2/3 of the Co–Co pairs at 5.19 Å and in 1/3 at 5.39 Å. The real crystal's pattern can be another.", "It isn't an altermagnet, since a translation takes one spin's atoms to the other's, which makes the two spins' bands the same at every k-point. None of the orders that were searched is one."]}}